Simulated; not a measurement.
{"formula": "Fe2Ni8In", "space_group": "C2/m", "property": "Bader charges", "method": {"name": "r²SCAN, with Bader's analysis of the density", "program": "our DFT code", "known_error": "In our tests on over 100 crystals, our DFT code's and VASP's mean charges of an element differed by 0.01 e in the median, and by about 0.3 e at most, in perchlorates, where our DFT code's match a calculation with all the electrons."}, "notes": ["Sites are numbered by element in the order of the structure's list, and are given only where an element's atoms differ by 0.05 e or more.", "A Bader charge is not an oxidation state: in a salt it's usually smaller, and in an alloy it also counts how the atoms share the space.", "Our own script averages the atoms' charges, and gives any maximum of the density on a bond between two like atoms of a non-metal or metalloid to those atoms.", "Electrons between the atoms, as in an electride, count as an atom's unless the density has a maximum there.", "The remaining notes are on the crystal's structure and ground state.", "r²SCAN puts the magnetic metals Cr, Fe and Co too low in energy beside many of their compounds, so one that has been made can seem unstable, most of all where that element is among its competing phases.", "r²SCAN can give a metal moments that are too large, or that the real one lacks, and can choose the wrong order."], "structure": {"cell": {"a": 12.931, "b": 3.583, "c": 5.722, "beta": 106.09}, "sites": [["Fe", "4i", 0.2736, 0, 0.351], ["Ni", "4i", 0.095, 0, 0.469], ["Ni", "4i", 0.1852, 0, 0.9094], ["Ni", "4i", 0.354, 0, 0.7993], ["Ni", "4i", 0.4521, 0, 0.2879], ["In", "2a", 0, 0, 0]], "relaxed_in": "r²SCAN", "starting_structure": "a calculated one from the Alexandria database"}, "values": {"mean_charges_e": {"Fe": 0.46, "Ni": -0.17, "In": 0.48}, "charges_of_unlike_sites_e": {"Ni1": -0.15, "Ni2": -0.18, "Ni3": -0.22, "Ni4": -0.15}, "mean_basin_volumes_Å3": {"Fe": 10.4, "Ni": 11.5, "In": 14.3}}, "ground_state": {"method": "r²SCAN", "program": "our DFT code", "energy_above_hull_meV_per_atom": 85, "magnetic_order": "ferromagnetic"}, "run_times": {"this_property": ["Our DFT code, r²SCAN single point with Bader charges (11 atoms, 800 k-points, spin-polarised): 2.5 min on 16 vCPUs (Intel Xeon)."]}}